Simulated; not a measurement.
{"formula": "Ba2Au3Al4Sn", "space_group": "P-4m2", "property": "optical response and colour of a metal", "method": {"name": "r²SCAN", "program": "dft", "known_error": "In our tests on 21 metals, its reflectance near 633 nm missed the measured one by 4 percentage points in the median, but by 19 to 28 in copper, TiN and AuAl₂, and in an earlier test by 38 in VN."}, "notes": ["The spectrum is that of independent particles, without local fields or spin–orbit coupling. The free electrons' damping isn't calculated, but taken as 0.1 eV. The transitions between bands are smeared by 0.1 eV, and their lifetimes, which would smooth peaks and dips, are left out.", "A reflectance is a flat surface's at normal incidence, and the colour is that of its mirror reflection in daylight. They and ε are means over polarisations. The film is free-standing and has that mean ε, and the sunlight is AM1.5G. The sphere is far smaller than the wavelength, and a value for a range is a mean over photon energy.", "r²SCAN puts the filled d bands of Au too high, so any transitions from them begin too low, in a true metal by some tenths of an eV.", "The lowest plasmon is taken as the first energy at which ε₁ rises through zero with an ε₂ under 2, or under 5 if that zero is sharp. The strongest peak of energy loss can lie far higher. Over 8 eV ε₁ often grazes zero, so the plasmon can be many eV wide, and another zero could have counted. Its energy hasn't been tested against measurement."], "values": {"unscreened_plasma_energy_of_free_electrons_eV": 4.16, "least_unscreened_plasma_energy_over_polarisations_eV": 2.8, "polarisation_of_plasmon_and_onset": "across c", "lowest_plasmon_eV": 11.61, "interband_onset_eV": null, "reflectance_percent": {"450 nm": 49, "550 nm": 55, "633 nm": 58, "650 nm": 59}, "permittivity_at_633_nm": {"ε1": -5.4, "ε2": 17}, "interband_ε2": {"0.5 eV": 77, "0.75 eV": 42, "1 eV": 31, "1.25 eV": 23, "1.5 eV": 21, "2 eV": 17, "3 eV": 12, "5 eV": 5.7}, "plasmonic_quality_−ε1/ε2_at_633_nm": 0.32, "colour_CIELAB": {"L*": 79, "a*": 1, "b*": 6, "C*": 6}, "sunlight_absorbed_by_an_opaque_piece_percent": 39, "daylight_through_a_10_nm_film_percent": 29, "width_of_hyperbolic_range_eV": 0.0, "absorption_of_a_small_sphere_in_water_um2_per_um3": {"400 to 700 nm": 19, "700 to 1350 nm": 5.8}, "mean_interband_ε2_from_800_to_2500_nm": 35}, "structure": {"cell": {"a": 4.636, "c": 10.889}, "sites": [["Ba", "2g", 0, 0.5, 0.2535], ["Au", "1a", 0, 0, 0], ["Au", "2g", 0, 0.5, 0.6186], ["Al", "1c", 0.5, 0.5, 0.5], ["Al", "1d", 0, 0, 0.5], ["Al", "2g", 0, 0.5, 0.8588], ["Sn", "1b", 0.5, 0.5, 0]], "relaxed_in": "r²SCAN", "starting_structure": "a calculated one from the Alexandria database"}, "ground_state": {"method": "r²SCAN", "program": "dft", "energy_above_hull_meV_per_atom": 72, "magnetic_order": "none"}, "notes_on_the_results": {"notes": ["The free electrons' plasma energy is 4.16 eV (4.7 across c and 2.8 along c). The plasmon is given for light polarised across c, where the crystal conducts best. That polarisation's ε₁ first rises through zero at 1.48 eV, but with an ε₂ of 21 that is too damped to count as a plasmon. The lowest zero that is sharp, or has little loss, is the plasmon at 11.61 eV.", "For light polarised across c, the ε₂ of the transitions between bands is already over 1 at 0.3 eV, the lowest energy that is looked at, so no onset is given. A clear window, in which it stays under 1 just above the plasmon, is looked for only where the plasmon lies under 5 eV.", "At 633 nm, depending on the polarisation, it reflects 60% across c and 54% along c, a contrast of 6 points.", "The absorption of a small sphere of it in water has no strong, clear peak between 0.5 and 5 eV, but rises to 82 μm² per μm³ by 5 eV. The sphere's plasmon needs ε₁ near −3.5 and a small ε₂.", "From 2.54 eV to 3.04 eV, ε₁ is negative for one polarisation and positive for another, and that is the widest of several such stretches. But to count as hyperbolic it has to be larger in size than ε₂ in both, and no such range is 0.05 eV wide. Within that stretch it comes nearest at 2.64 eV, where ε is −3.5 + 13i across c and 0.71 + 11i along c."]}, "run_times": {"this_property": ["r²SCAN single point with independent-particle optics (10 atoms, 256 k-points, 128-point k-mesh for the optics, 130 bands, k·p interpolation between the k-points): 3.8 min on 4 vCPUs (Intel Xeon)."]}}